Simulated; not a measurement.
{"material": "amorphous Hf₅₈Al₄₂ oxynitride with 35% N", "nominal_atomic_percent": {"Al": 16.64, "Hf": 22.98, "N": 21.13, "O": 39.24}, "how_its_cells_were_made": "The learned potential PET-MAD-S 1.6 cooled 6 melts of about 100 atoms (starting temperature 4000 to 4400 K) at 89 to 97 K/ps, with its pressure corrected to DFT's, to 45% of their starting temperature, and then to 300 K in a few ps. VASP, in r²SCAN+rVV10 without spin, then relaxed each glass's atoms and volume at 0 K. Springs kept the hot anions from pairing. So fast a quench leaves more disorder than a real glass has, and the composition may really crystallise or unmix.", "cells": 6, "density": {"method": "The volume that VASP's r²SCAN+rVV10 gave after the learned potential's quench.", "known_error": "It was 4% from the measured density (root mean square) in 45 oxide glasses and dense films.", "g_per_cm3": 7.55}, "thermal_conductivity": {"method": "Calculated by the harmonic theory of Allen and Feldman, in r²SCAN+rVV10 without spin, by our plane-wave PAW DFT code. That relaxed each cell's atoms again at its volume, to 0.003 eV/Å, and found its force constants by perturbation theory, at 500 eV and Γ. They were interpolated to 4×4×4 wavevectors, with the long-ranged forces of the Born charges. A mode's diffusivity sums its couplings to the others by the heat flux, and we gave that sum's delta function a Gaussian's standard deviation of 1.3 meV, which is four spacings of the lower half of the modes. The modes have Bose–Einstein statistics, and the structure is frozen at every temperature. Anharmonicity, the long free paths of sound waves, any electrons' heat and a film's interfaces are left out.", "known_error": "It usually reads low, and it failed its check on films. For about 55 bulk oxide glasses at room temperature, it gave a median 0.8 of the measured value, and 0.65 to 1.1 for eight in ten. About a quarter of those were measured as diffusivities, which we multiplied by our own heat capacities. For 19 oxide and nitride films the median was 0.8 too, but that range was 0.5 to 1.6, and it predicted the changes between one laboratory's films no better than assuming none. In–Zn and In–Ga–Zn oxides read 0.45 to 0.75, and no oxide of Hf or Zr could be checked. Other temperatures are nearly unchecked, and the cold values can be much lower still, as Si₃N₄'s was at 100 K.", "numerical_tests": "In tests on three to fourteen oxide cells each, other k-points, a higher cutoff or HSE06 moved the value at 300 K by under 2%. Twice the atoms moved Al₂O₃'s by 2%, and SiO₂'s by −1 ± 8%. VASP's force constants, with our own sum, agreed within 3% in two cells.", "at_300_k_w_per_m_k": 0.807, "its_standard_error_over_the_cells": 0.01, "by_cell_at_300_k_w_per_m_k": {"1": 0.779, "2": 0.796, "3": 0.848, "4": 0.781, "5": 0.823, "6": 0.817}, "thermal_diffusivity_at_300_k_mm2_per_s": 0.33, "by_temperature_w_per_m_k": {"100 K": 0.355, "150 K": 0.51, "200 K": 0.637, "250 K": 0.734, "300 K": 0.807, "400 K": 0.902, "500 K": 0.957, "600 K": 0.991}}, "minimum_thermal_conductivity": {"method": "Cahill and Pohl's formula, for comparison, with the speeds of sound from Voigt's averages of VASP's r²SCAN+rVV10 elastic constants. For those a learned potential proposed how the ions follow a strain.", "known_error": "For about 75 oxides and nitrides, the value at 300 K was a median 1.0 times the measured one, and 0.7 to 1.6 for eight in ten. Such cells' Young's moduli average about a fifth under the measured ones, so the speeds are probably a tenth low.", "longitudinal_and_transverse_speeds_km_per_s": [5.46, 2.93], "at_300_k_w_per_m_k": 1.0, "at_high_temperature_w_per_m_k": 1.2}, "thermodynamics": {"method": "Our harmonic sums over the same r²SCAN+rVV10 modes of our DFT code, at constant volume.", "known_error": "They weren't checked against measurements. They leave out anharmonicity, expansion, the glass transition and the configurational entropy.", "heat_capacity_j_per_g_k": {"100 K": 0.124, "150 K": 0.19, "200 K": 0.246, "250 K": 0.29, "300 K": 0.324, "400 K": 0.37, "500 K": 0.396, "600 K": 0.413}, "vibrational_entropy_at_300_k_j_per_k_and_mole_of_atoms": 17.7, "zero_point_energy_mev_per_atom": 77.0}, "vibrations": {"method": "Our sums over the same harmonic r²SCAN+rVV10 modes and Allen–Feldman diffusivities of our DFT code, with the cells pooled. A participation ratio is 1 where all atoms share a mode's energy equally.", "known_error": "They weren't checked against measurements. In four cells of various glasses, VASP's wavenumbers agreed within about 5 cm⁻¹ (root mean square). So small a cell describes the lowest band poorly, and overstates a localised mode's participation ratio.", "columns": ["per cent of the modes", "their mean diffusivity in mm²/s", "per cent of the conductivity at 300 K", "their mean participation ratio at Γ", "per cent of the infrared intensity at Γ, by the Born charges of every cell"], "by_wavenumber_per_cm": {"0 to 100": [8.0, 0.546, 18.5, 0.19, 0.8], "100 to 200": [16.3, 0.324, 21.6, 0.24, 3.7], "200 to 300": [12.9, 0.287, 14.1, 0.35, 10.8], "300 to 400": [13.1, 0.324, 14.4, 0.37, 15.5], "400 to 500": [13.1, 0.317, 12.2, 0.34, 19.3], "500 to 600": [12.0, 0.293, 8.8, 0.31, 20.6], "600 to 700": [9.6, 0.274, 5.3, 0.27, 14.5], "700 to 800": [8.4, 0.26, 3.5, 0.23, 8.7], "800 to 900": [5.3, 0.198, 1.4, 0.13, 4.5], "900 to 1000": [1.1, 0.083, 0.1, 0.04, 1.6], "1000 to 1100": [0.1, 0.034, 0.0, 0.02, 0.2]}}, "dielectric_response": {"method": "Perturbation theory in r²SCAN+rVV10 by our DFT code, on a shifted 2×2×2 mesh, with the ions' part from the harmonic modes at Γ. One soft mode can dominate that part in a cell, so these are medians over every cell.", "known_error": "These weren't themselves checked against measurements. In 356 oxide cells both constants were a median 2% above those of a method in VASP, whose static constant erred by about 25% against measured oxides. That one was 1.6 to 1.8 times too high for five of nine films with much La or Zr, and only 0.4 to 0.6 of the four highest measured constants, those of Nb₂O₅, SrTa₂O₆, LaLuO₃ and a bismuth borate.", "electronic_dielectric_constant": 4.64, "static_dielectric_constant": 18.2, "mean_born_charges_e": {"Al": 2.89, "Hf": 4.66, "N": -2.89, "O": -2.39}}, "run_times": ["r²SCAN+rVV10 relaxation, perturbation theory with a field and Allen–Feldman sums in our DFT code, 6 runs (98 to 101 atoms): 640 to 862 s each on 16 vCPUs (AMD EPYC)."]}